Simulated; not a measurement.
{"formula": "Ti2TeS2", "space_group": "P2_1/m", "property": "electric field gradients and quadrupole couplings", "method": {"name": "r²SCAN", "program": "dft", "known_error": "In our tests on 74 crystals, 83 quadrupole couplings of various elements lay typically 10% from the measured ones, and within 25% four times in five, though small ones can be far off."}, "notes": ["The gradients are for atoms at rest. Vzz is the tensor's principal value of largest size. A coupling is the size of eQVzz/h, for the isotope's tabulated quadrupole moment Q (Stone, IAEA, INDC(NDS)-0833, 2021). A site's number counts its element's sites in the structure's order.", "Spin–orbit coupling is left out, which can move the gradients at and beside Te. In our tests it moved some heavy elements' by next to nothing, and Bi's in Bi₂Se₃ by over half."], "caution": "Some of these results are doubtful; see the notes after them.", "structure": {"cell": {"a": 6.366, "b": 3.548, "c": 9.264, "beta": 104}, "sites": [["Ti", "2e", 0.1469, 0.25, 0.1905], ["Ti", "2e", 0.2797, 0.25, 0.5027], ["Te", "2e", 0.7377, 0.25, 0.0009], ["S", "2e", 0.5206, 0.25, 0.3374], ["S", "2e", 0.96, 0.25, 0.6472]], "relaxed_in": "r²SCAN", "starting_structure": "a calculated one from the Open Quantum Materials Database"}, "values": {"sites": {"Ti1": {"Vzz_1e21_V_per_m2": -4.16, "asymmetry": 0.64, "Vzz_axis": "at 67° to its shortest bond (to S)", "isotope": "49Ti", "quadrupole_coupling_size_MHz": 24.9, "highest_NQR_line_MHz": 5.1}, "Ti2": {"Vzz_1e21_V_per_m2": -4.87, "asymmetry": 0.07, "Vzz_axis": "at 57° to its shortest bond (to S)", "isotope": "49Ti", "quadrupole_coupling_size_MHz": 29.1, "highest_NQR_line_MHz": 6.22}, "Te": {"Vzz_1e21_V_per_m2": 7.77, "asymmetry": 0.62}, "S1": {"Vzz_1e21_V_per_m2": 1.27, "asymmetry": 0.06, "isotope": "33S", "quadrupole_coupling_size_MHz": 2.12, "highest_NQR_line_MHz": 1.06}, "S2": {"Vzz_1e21_V_per_m2": -1.37, "asymmetry": 0.1, "isotope": "33S", "quadrupole_coupling_size_MHz": 2.29, "highest_NQR_line_MHz": 1.15}}}, "ground_state": {"method": "r²SCAN", "program": "dft", "energy_above_hull_meV_per_atom": 82, "magnetic_order": "none"}, "notes_on_the_results": {"notes": ["At Te, S1 and S2, a coarser mesh of k-points may change the gradient by up to a quarter, or by 0.04 × 10²¹ V/m² where it is small.", "The remaining notes are on the crystal's structure and ground state.", "The ground state's bands, in r²SCAN, touch or overlap only slightly, and that functional can close a real gap."]}, "run_times": {"this_property": ["r²SCAN single point with electric field gradients, 2 runs (10 atoms): 18 s (910 k-points) and 66 s (1,950 k-points) on 16 vCPUs (Intel Xeon)."]}}